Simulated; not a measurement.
{"formula": "LiCoAs", "space_group": "P4/nmm", "property": "phonon spectrum", "method": {"name": "harmonic phonons by finite displacements in r²SCAN", "program": "The DFT code for the forces and phonopy 4.13 for the interpolation, with our own scripts for the force constants and sums", "known_error": "In our tests on crystals that r²SCAN makes magnetic metals, the highest optical frequency at Γ, without any longitudinal shift, was typically 4% from the measured one and at worst 19% (12 crystals), but it gave a stable ferromagnet (hcp Co) a large imaginary mode in two programs."}, "notes": ["The force constants are from frozen waves at 8 distinct wavevectors, on a superlattice that is at least 10 Å across.", "Its magnetic state has less symmetry than its space group, as has any distortion that comes with it, which can split modes, and where it makes two kinds of one named point, the softer is listed.", "The electrons are smeared by 0.15 eV, which weakens any anomaly that comes from the Fermi surface.", "The sums over the modes are given whether or not the crystal survives to each temperature, and leave out anharmonicity, thermal expansion, the electrons' part and the spins' part.", "The k-points can move a metal's low modes far: in our tests a denser mesh raised one by half in one metal, and made a large imaginary one real in another.", "The spectrum is that of this magnetic state, and weak moments that the real metal lacks could hide an instability.", "An instability that the Fermi surface causes between the calculated wavevectors could be missed, as could a weak one to a uniform strain.", "The Debye temperature is that of a Debye spectrum with the same mean frequency, and can lie far from the usual one, which rests on the sound waves.", "The dispersion's lines are in the reciprocal axes of the conventional cell, and run from Γ up to the wave that doubles the primitive cell. A point with * is interpolated, which is least sure for the lowest branches, and can make a real mode imaginary. The moments make some equivalent directions unlike. Each line is only one of those, and its indices don't say which.", "The remaining notes are on the crystal's structure and ground state.", "r²SCAN can give a metal moments that are too large, or that the real one lacks, and can choose the wrong order."], "caution": "The crystal's structure or ground state is in some doubt; see the notes after the results.", "structure": {"origin_choice": 2, "cell": {"a": 3.782, "c": 6.019}, "sites": [["Li", "2c", 0.25, 0.25, 0.3297], ["Co", "2a", 0.75, 0.25, 0], ["As", "2c", 0.25, 0.25, 0.7755]], "relaxed_in": "r²SCAN", "starting_structure": "a calculated one from the Materials Project"}, "values": {"has_imaginary_modes": false, "highest_frequency_cm-1": 361, "optical_frequencies_at_gamma_cm-1": [135, 135, 209, 210, 249, 254, 257, 259, 274, 277, 305, 309, 320, 333, 346], "frequencies_at_zone_boundary_cm-1": {"Z": [40, 42, 82, 131, 135, 192, 203, 247, 257, 257, 258, 269, 284, 307, 314, 317, 323, 361], "R": [86, 86, 116, 116, 173, 173, 221, 221, 252, 252, 257, 257, 285, 285, 302, 302, 338, 338], "X": [96, 96, 115, 115, 178, 178, 217, 217, 255, 255, 258, 258, 283, 283, 299, 299, 337, 337], "A": [100, 102, 117, 120, 193, 198, 198, 209, 215, 221, 269, 291, 302, 304, 306, 328, 340, 341], "M": [109, 112, 125, 125, 199, 200, 203, 210, 212, 221, 284, 285, 289, 294, 312, 317, 339, 340]}, "dispersion_cm-1": {"(ζ, 0, 0)": {"ζ = 0": [0, 0, 0, 134, 135, 209, 210, 249, 254, 257, 259, 274, 277, 305, 309, 320, 333, 346], "ζ = 1/8*": [27, 36, 54, 132, 140, 205, 206, 250, 253, 255, 258, 275, 275, 303, 307, 317, 333, 345], "ζ = 1/4*": [54, 68, 98, 127, 151, 196, 198, 244, 251, 252, 261, 272, 273, 300, 301, 311, 333, 343], "ζ = 3/8*": [77, 93, 115, 121, 166, 188, 200, 233, 253, 253, 260, 265, 276, 292, 298, 304, 335, 340], "ζ = 1/2": [96, 96, 115, 115, 178, 178, 217, 217, 255, 255, 258, 258, 283, 283, 299, 299, 337, 337]}, "(ζ, ζ, 0)": {"ζ = 0": [0, 0, 0, 134, 135, 209, 210, 249, 254, 257, 259, 274, 277, 305, 309, 320, 333, 346], "ζ = 1/8*": [38, 51, 81, 135, 143, 200, 203, 249, 251, 258, 262, 279, 280, 299, 300, 316, 333, 345], "ζ = 1/4*": [72, 92, 130, 133, 164, 185, 197, 241, 242, 257, 270, 280, 286, 287, 298, 310, 335, 342], "ζ = 3/8*": [98, 108, 128, 131, 185, 190, 202, 218, 229, 237, 283, 285, 285, 288, 309, 309, 339, 339], "ζ = 1/2": [109, 112, 125, 125, 199, 200, 203, 210, 212, 221, 284, 285, 289, 294, 312, 317, 339, 340]}, "(0, 0, ζ)": {"ζ = 0": [0, 0, 0, 134, 135, 209, 210, 249, 254, 257, 259, 274, 277, 305, 309, 320, 333, 346], "ζ = 1/8*": [15, 16, 29, 134, 135, 207, 209, 248, 255, 257, 259, 274, 278, 306, 308, 320, 330, 349], "ζ = 1/4*": [28, 29, 55, 133, 135, 201, 206, 247, 256, 257, 258, 272, 280, 308, 309, 319, 327, 355], "ζ = 3/8*": [37, 38, 75, 132, 135, 195, 204, 247, 257, 257, 258, 270, 282, 307, 312, 318, 324, 359], "ζ = 1/2": [40, 42, 82, 131, 135, 192, 203, 247, 257, 257, 258, 269, 284, 307, 314, 317, 323, 361]}}, "density_of_states": {"bin_width_cm-1": 20, "percent_of_modes": [0, 0, 1, 3, 6, 5, 7, 2, 3, 8, 6, 5, 12, 10, 9, 11, 7, 4, 0]}, "mean_frequency_cm-1": 226, "mean_frequency_by_element_cm-1": {"Li": 297, "Co": 207, "As": 175}, "debye_temperature_of_the_mean_frequency_K": 434, "widest_gap_cm-1": 0, "zero_point_energy_meV_per_atom": 42.1, "vibrational_free_energy_meV_per_atom": {"50 K": 42, "100 K": 40, "200 K": 27, "298 K": 4, "600 K": -107, "1000 K": -313}, "vibrational_entropy_J_per_K_mol_atoms": {"50 K": 1.7, "100 K": 6.8, "200 K": 17.9, "298 K": 26.4, "600 K": 42.8, "1000 K": 55.4}, "isochoric_heat_capacity_J_per_K_mol_atoms": {"50 K": 3.9, "100 K": 11.6, "200 K": 19.8, "298 K": 22.4, "600 K": 24.3, "1000 K": 24.7}, "isochoric_specific_heat_at_298_K_J_per_g_K": 0.477, "mean_on_site_force_constant_N_per_m": {"Li": 37, "Co": 169, "As": 159}, "rms_displacement_along_one_axis_at_298_K_Å": {"Li": 0.127, "Co": 0.081, "As": 0.082}, "rms_displacement_along_one_axis_at_0_K_Å": {"Li": 0.092, "Co": 0.042, "As": 0.04}, "rms_displacement_by_axis_at_298_K_Å": {"Li": {"c": 0.118, "perpendicular to c": 0.132}, "Co": {"c": 0.09, "perpendicular to c": 0.076}, "As": {"c": 0.089, "perpendicular to c": 0.078}}}, "ground_state": {"method": "r²SCAN", "program": "dft", "energy_above_hull_meV_per_atom": 0, "magnetic_order": "antiferromagnetic"}, "notes_on_the_results": {"notes": ["The zone's boundary is listed only where a wave doubles the cell. The softest mode there has 54% of its kinetic energy on As and 43% on Co, and moves the atoms mostly perpendicular to c.", "The spectrum has no gap wider than 6 cm⁻¹.", "The forces are those of its calculated antiferromagnetic order at 0 K.", "The remaining notes are on the crystal's structure and ground state.", "In its magnetic order, a distortion strains the crystal by up to 1.2%, which is averaged out in the structure that is given."]}, "run_times": {"this_property": ["r²SCAN single point, 38 runs (spin-polarised): from 18 s (12 atoms, 512 k-points) to 9.6 min (24 atoms, 256 k-points) on 16 vCPUs, summing to 1.7 h.", "phonopy, phonon spectrum and thermal properties from given force constants (6 atoms): 1 s on 4 vCPUs (AMD EPYC).", "phonopy, phonon density of states from given force constants (6 atoms): 1 s on 4 vCPUs (AMD EPYC).", "phonopy, phonon dispersion from given force constants (6 atoms): 1 s on 4 vCPUs (AMD EPYC).", "Together these used 28 vCPU-hours."]}}